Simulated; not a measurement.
{"formula": "SiAs2", "space_group": "Pa-3", "property": "an insulator's band gap by Slater's half-occupation idea, a semilocal stand-in for GW", "method": {"name": "the DFT-1/2 method, starting from the crystal as relaxed in r²SCAN", "program": "VASP 6.6.1; Quantum ESPRESSO 7.5 for the free atoms' tabulated potentials", "run_in": "PBEsol-1/2", "in_general": "Ferreira, Marques and Teles's method (2008) adds to PBEsol the change in an atom's potential on losing half an electron, cut off to give the widest gap. It is self-consistent, without spin–orbit coupling. Against Tran and Blaha's measured gaps (2017), ours average 0.3 eV too wide for 32 semiconductors (at worst 1.0), and too narrow for five wide-gap oxides (0.5), seven wide-gap halides (1.0), and copper(I) oxide and halides (0.9). Quantum ESPRESSO's atomic code gives that change in the potential, and VASP the levels. Our own scripts trim the change, add it to the PAW data, choose the shells and radii, and find the band edges.", "caveats": ["Its base functional and its rule for d shells were kept here partly because the alternatives overshot measured gaps further, and this crystal may have been among those compared."]}, "structure": {"cell": {"a": 6.055}, "sites": [["Si", "4a", 0, 0, 0], ["As", "8c", 0.3853, 0.3853, 0.3853]], "relaxed_in": "r²SCAN", "starting_structure": "a calculated one from the Materials Project"}, "values": {"band_gap_in_PBEsol-1/2_in_eV": 0, "excess_of_the_least_direct_gap_over_the_band_gap_in_PBEsol-1/2_in_eV": null}, "notes_on_the_results": {"notes": ["Band gap in PBEsol-1/2, by VASP, on the structure that r²SCAN gave: none, as the valence and conduction bands overlap, by at least 0.54 eV.", "In plain PBEsol, the valence top's projection on the atoms' orbitals is 96% As p. A quarter of an electron was taken from As 4p, since its atoms are bonded to corrected atoms and share the hole with them.", "The radius was scanned on a coarser k-mesh, where plain PBEsol gives no gap, and its bands overlap by at least 0.99 eV. With As 4p's potential cut off at any of 9 radii from 0.43 to 2.82 Å, there is no gap.", "With the correction, the projection is 95% As p at the valence top, and 47% As p, 38% Si s and 14% As d at the conduction bottom.", "Band gap in r²SCAN itself, by our DFT code in the ground state: none, so it is a metal."]}, "run_times": {"this_calculation": ["VASP, PBEsol-1/2 ground state and band-edge search, with the coarser runs that choose the correction (12 atoms, 5×5×5 k-mesh): 11 min on 16 vCPUs (Intel Xeon)."]}}